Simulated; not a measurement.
{"formula": "K3InCl4", "space_group": "Cmmm", "property": "Bader charges", "method": {"name": "r²SCAN+rVV10, with Bader's analysis of the density", "program": "our DFT code", "known_error": "In our tests on over 100 crystals, our DFT code's and VASP's mean charges of an element differed by 0.01 e in the median, and by about 0.3 e at most, in perchlorates, where our DFT code's match a calculation with all the electrons."}, "notes": ["A Bader charge is not an oxidation state: in a salt it's usually smaller, and in an alloy it also counts how the atoms share the space.", "Our own script averages the atoms' charges, and gives any maximum of the density on a bond between two like atoms of a non-metal or metalloid to those atoms.", "The remaining notes are on the crystal's structure and ground state.", "The gap of a halide in r²SCAN+rVV10 is typically 25 to 35% too narrow, by our tests."], "structure": {"cell": {"a": 8.886, "b": 12.519, "c": 4.417}, "sites": [["K", "2a", 0, 0, 0], ["K", "4f", 0.25, 0.25, 0.5], ["In", "2b", 0.5, 0, 0], ["Cl", "4h", 0.2438, 0, 0.5], ["Cl", "4i", 0, 0.2475, 0]], "relaxed_in": "r²SCAN+rVV10", "starting_structure": "a calculated one from the Alexandria database"}, "values": {"mean_charges_e": {"K": 0.85, "In": 0.77, "Cl": -0.83}, "mean_basin_volumes_Å3": {"K": 21.3, "In": 31.4, "Cl": 37.6}}, "ground_state": {"method": "r²SCAN+rVV10", "program": "our DFT code", "energy_above_hull_meV_per_atom": 41, "magnetic_order": "none"}, "run_times": {"this_property": ["Our DFT code, r²SCAN+rVV10 single point with Bader charges (8 atoms, 144 k-points): 25 s on 4 vCPUs (Intel Xeon)."]}}